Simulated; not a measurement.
{"formula": "YIn2GaBr6", "space_group": "R3", "property": "band gap", "method": {"name": "HSE06, without phonons or spin–orbit coupling, but for the values that name the coupling", "program": "dft", "known_error": "In our tests on 31 oxides and halides of Zn, Cd, Ga, In, Ge, Sn or Sb, HSE06's gap was nearly always narrower than the measured one, by 0.55 eV on average."}, "notes": ["HSE06's band edges were sought on its k-mesh, at points where the ground state's bands lie at or near their edges, and where its own levels pointed to a narrower gap. So a place that symmetry doesn't fix is usually taken from those bands, and is only rough.", "Coordinates of k are in the reciprocal axes of the conventional cell."], "caution": "The crystal's structure or ground state is in some doubt; see the notes after the results.", "structure": {"cell": {"a": 8.076, "c": 18.182}, "sites": [["Y", "3a", 0, 0, 0], ["In", "3a", 0, 0, 0.2306], ["In", "3a", 0, 0, 0.7131], ["Ga", "3a", 0, 0, 0.4888], ["Br", "9b", 0.0475, 0.6356, 0.7626], ["Br", "9b", 0.0795, 0.3443, 0.5878]], "relaxed_in": "r²SCAN+rVV10", "starting_structure": "a calculated one from the Alexandria database"}, "values": {"band_gap_eV": 3.56, "gap_type": "indirect, but nearly direct", "valence_top_at": "zone-boundary point k = (0, 0, 1.5)", "conduction_bottom_at": "near k = (0.19, 0.07, 1.5)", "least_direct_gap_eV": 3.58, "least_direct_gap_at": "zone-boundary point k = (0, 0, 1.5)", "band_gap_with_spin_orbit_eV": 3.51}, "ground_state": {"method": "r²SCAN+rVV10", "program": "dft", "energy_above_hull_meV_per_atom": 79, "band_gap_eV": 3.04, "magnetic_order": "none"}, "notes_on_the_results": {"notes": ["At their nearest, the two edges' k-points lie 0.21 Å⁻¹ apart.", "The gap with spin–orbit coupling is HSE06's, less the 0.05 eV that the coupling takes from the gap in r²SCAN on this structure.", "The remaining notes are on the crystal's structure and ground state.", "The crystal's relaxation moved far from the starting structure."]}, "run_times": {"this_property": ["HSE06 single point with band energies (10 atoms, 16 k-points, bands at 4 k-points): 25 s on 16 vCPUs (Intel Xeon).", "r²SCAN single point, 2 runs (10 atoms): 8 s (3×3×3 k-mesh) and 19 s (5×5×5 k-mesh) on 4 vCPUs (Intel Xeon).", "r²SCAN single point with band energies, 2 runs (10 atoms, 3×3×3 k-mesh): 5 s (bands at 4 k-points) and 29 s (bands at 48 k-points) on 4 vCPUs (Intel Xeon).", "r²SCAN+SOC single point with band energies (10 atoms, 3×3×3 k-mesh, with a search for the band edges over many further k-points): 36 s on 16 vCPUs (Intel Xeon).", "Together these used 20 vCPU-minutes.", "Of these, the runs added for a study of the band edges with spin–orbit coupling (methods run: r²SCAN, r²SCAN+SOC) used 14 vCPU-minutes.", "A calculation may also rest on runs that weren't added for it."]}}